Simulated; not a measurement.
{"formula": "NiCo5Te12", "space_group": "C2/m", "property": "magnetic ground state among collinear orders", "method": {"name": "r²SCAN+rVV10", "program": "dft", "known_error": "On metals of V to Ni other than oxides and halides in our tests, it told rightly whether a magnet has a net moment or is an antiferromagnet in 82 of 96, made strong magnets' net moments 14% too large on average, and gave moments to 13 of 22 that have no magnetic order. Its competing phases and elements may have used any of our builds. Put on one zero, their energies agreed within 0.13 meV per atom in nine of ten, but about one magnetic run in fifty ended in another state."}, "notes": ["The values leave out spin–orbit coupling."], "values": {"magnetic_order": "none", "kind_of_order_is_decided_in_this_method": true, "net_moment_μB_per_formula_unit": 0.0}, "structure": {"cell": {"a": 6.453, "b": 11.181, "c": 11.726, "beta": 100.65}, "sites": [["Ni", "2a", 0, 0, 0], ["Co", "2d", 0, 0.5, 0.5], ["Co", "4g", 0, 0.3334, 0], ["Co", "4h", 0, 0.1665, 0.5], ["Te", "4i", 0.1277, 0, 0.3839], ["Te", "4i", 0.2965, 0, 0.8831], ["Te", "8j", 0.1278, 0.3334, 0.384], ["Te", "8j", 0.2069, 0.1678, 0.1168]], "relaxed_in": "r²SCAN+rVV10", "starting_structure": "a calculated one from the Alexandria database"}, "ground_state": {"method": "r²SCAN+rVV10", "program": "dft", "energy_above_hull_meV_per_atom": 25}, "notes_on_the_results": {"notes": ["No lower state came from starting with parallel or opposed spins."]}}